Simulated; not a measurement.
{"formula": "Tb3CuSnS7", "space_group": "P6_3", "property": "point defect", "of": {"defect": "Mg on Cu's site"}, "method": {"name": "HSE06 supercell at one k-point, with the atoms held where r²SCAN left them after a search in PBEsol, and corrected for its size", "program": "VASP 6.6.1, with our DFT code for the band gap and the permittivities, and pydefect 0.10.1 for the correction"}, "notes": ["Charges from +1 to −1 were calculated, in a supercell of 48 atoms whose images lie 9.8 Å apart. There, at one mean-value k-point, away from Γ, VASP relaxed ten defect structures with PBEsol, and then, with r²SCAN, the best at each charge that the defect held. A relaxation stops, often at its first step in the second functional, once it is predicted to gain under 4 meV more in the first or 8 meV in the second, and that gain is counted. One that runs out of steps may have up to 50 meV left. The size correction (after Kumagai and Oba) uses a static permittivity of 14.5 to 15.6 by axis.", "This Mg has its usual valence at a charge of +1, so at −1 the last electrons may be trapped on the host's atoms beside it, or lie in its own 3s shell. Only the nearest neighbours are listed, so longer bonds may be left out.", "The remaining notes are on the crystal's structure and ground state.", "Tb is calculated as trivalent, with its 4f electrons held in the core, so their moment and levels are left out. Its PAW file is pslibrary's, regenerated with an added f projector that was set by agreement with VASP.", "r²SCAN puts Cu's and Ag's filled d levels too high, so such a compound's gap is typically 0.6 to 1.1 eV too narrow, and can close.", "The ground state's values with spin–orbit coupling are our DFT code's without it, plus the changes that VASP finds in r²SCAN, since our DFT code can't add it with our PAW files that hold 4f electrons in the core."], "caution": "Some of these results are doubtful; see the notes after them.", "values": {"host_band_gap_eV": 2.56, "stable_charges": [1, -1], "transition_levels": [{"charges": "+1/-1", "above_valence_band_eV": 2.11, "below_conduction_band_eV": 0.46}]}, "structure": {"cell": {"a": 9.756, "c": 6.251}, "sites": [["Tb", "6c", 0.1522, 0.3601, 0], ["Cu", "2a", 0, 0, 0.1122], ["Sn", "2b", "1/3", "2/3", 0.4342], ["S", "2b", "1/3", "2/3", 0.815], ["S", "6c", 0.0829, 0.5615, 0.2555], ["S", "6c", 0.1152, 0.2604, 0.5802]], "relaxed_in": "r²SCAN", "starting_structure": "a calculated one from the Materials Project"}, "ground_state": {"method": "r²SCAN", "program": "our DFT code", "energy_above_hull_meV_per_atom": 1, "magnetic_order_without_4f_moments": "none"}, "notes_on_the_results": {"notes": ["VASP then ran HSE06 on four of the defect's structures and on the perfect cell, with the atoms held. Those are the states that were stable in r²SCAN or might become so, and the hybrid hasn't tested any other charge. The valence-band top is the perfect cell's highest level, moved by r²SCAN's step from its k-point to the true top, and the gap of 2.6 eV is HSE06's by our DFT code. These values leave out spin–orbit coupling, which hardly changes the ground state's gap. The 4f electrons of Tb are held in the core, so any band edge, level or trapping that they would bring is left out.", "As the Fermi level rises through the gap, the defect's charge goes from +1 to −1. (+1/−1) lies 2.11 eV above the valence-band top and 0.46 eV below the conduction-band bottom. It takes more than one electron at once (negative U), and there the charge 0 lies 0.16 eV higher.", "Counting from the valence-band top, the study from r²SCAN's energies, in the same gap, has (+1/−1) at 2.09 eV.", "At a charge of +1, it has 6 S at 2.45 to 2.91 Å and 1 Cu at 2.63 Å, where Cu had 3 S at 2.21 Å, and lies 1.0 Å off the site. At a charge of −1, it has 6 S at 2.44 to 2.83 Å and 1 Cu at 2.66 Å, where Cu had 3 S at 2.21 Å, and lies 1.1 Å off the site.", "HSE06 often makes so wide a gap too narrow, by a few tenths of an eV or, in the widest, by over 2 eV, so levels may lie further from one edge or both than is given, and one just inside the true gap may be missed."], "on_the_method": {"known_error": "Twenty donors' levels were 0.13 eV from measured ones on average, but the eight deeper than 0.1 eV were 0.3 off and the worst 1.2."}}, "run_times": {"this_property": ["Our DFT code, r²SCAN single point (24 atoms, 36 k-points): 23 s on 4 vCPUs (AMD EPYC).", "Our DFT code, HSE06 single point with band energies (24 atoms, 36 k-points, bands at 1 k-point): 4.8 min on 16 vCPUs (AMD EPYC).", "Our DFT code, r²SCAN single point with band energies (24 atoms, 45 k-points, bands at 4 k-points): 35 s on 4 vCPUs (AMD EPYC).", "Our DFT code, r²SCAN DFPT Γ-point phonons, permittivity and Born charges with their ground state (24 atoms, 45 k-points, 288-point k-mesh for the field's response in a reduced basis): 32 min on 16 vCPUs (AMD EPYC).", "pydefect, finite-size charge corrections, 14 runs: 2 to 3 s each on 4 vCPUs (Intel Xeon), summing to 32 s.", "Its runs, timed or not, include those on the perfect crystal, and the semilocal search for the defect's structures."]}}